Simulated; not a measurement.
{"formula": "Cs2ZnGe3S8", "space_group": "P2_1/c", "property": "relaxed structure and ground state", "method": {"name": "AM05", "program": "VASP 6.6.1", "in_general": "The crystal is relaxed with density functional theory in VASP, a plane-wave PAW code, using AM05, a GGA functional, with spin. DFT starts from a learned potential's guess (PET-MAD or PET-OMat) where that lies near the starting structure, and from the starting structure too where the guess goes far. A few collinear magnetic orders are tried wherever a moment survives, and the relaxation keeps the starting symmetry unless such an order lowers it. All this is at 0 K, for perfectly ordered crystals, without zero-point energy, spin–orbit coupling, a Hubbard U or long-range dispersion forces. VASP gives the energies, forces and stresses, and our own optimiser moves the atoms and the cell, with the stress corrected for the finite cutoff."}, "structure": {"cell": {"a": 7.297, "b": 16.983, "c": 15.713, "beta": 119.64}, "sites": [["Cs", "4e", 0.1464, 0.0633, 0.3893], ["Cs", "4e", 0.249, 0.6509, 0.4631], ["Zn", "4e", 0.2144, 0.144, 0.7377], ["Ge", "4e", 0.3003, 0.6472, 0.775], ["Ge", "4e", 0.4707, 0.0227, 0.2076], ["Ge", "4e", 0.4855, 0.6871, 0.2101], ["S", "4e", 0.1515, 0.6462, 0.8666], ["S", "4e", 0.176, 0.544, 0.6682], ["S", "4e", 0.1832, 0.7475, 0.1719], ["S", "4e", 0.315, 0.0295, 0.8344], ["S", "4e", 0.3194, 0.245, 0.3388], ["S", "4e", 0.3549, 0.141, 0.1347], ["S", "4e", 0.3797, 0.5677, 0.1367], ["S", "4e", 0.3567, 0.1462, 0.6337]], "relaxed_in": "AM05", "starting_structure": "a calculated one from the Open Quantum Materials Database", "before_relaxation": {"space_group": "P2_1/c", "cell": {"a": 7.311, "b": 17.079, "c": 14.728, "beta": 116.02}, "sites": [["Cs", "4e", 0.1329, 0.0613, 0.3893], ["Cs", "4e", 0.2206, 0.6509, 0.4546], ["Zn", "4e", 0.2406, 0.1464, 0.743], ["Ge", "4e", 0.2767, 0.6491, 0.7772], ["Ge", "4e", 0.4628, 0.0204, 0.2021], ["Ge", "4e", 0.4766, 0.6847, 0.2061], ["S", "4e", 0.1095, 0.6475, 0.8701], ["S", "4e", 0.1696, 0.5441, 0.6673], ["S", "4e", 0.1764, 0.7418, 0.175], ["S", "4e", 0.3317, 0.0344, 0.8494], ["S", "4e", 0.3411, 0.2457, 0.3546], ["S", "4e", 0.3617, 0.1408, 0.1315], ["S", "4e", 0.3883, 0.5632, 0.1346], ["S", "4e", 0.3928, 0.149, 0.6312]]}}, "values": {"volume_Å3_per_atom": 30.22, "density_g_per_cm3": 3.16, "band_gap_eV": 2.21, "least_direct_gap_eV": 2.21, "magnetic_order": "none"}, "notes_on_the_results": {"notes": ["Relaxed Cs₂ZnGe₃S₈: space group P2_1/c, 56 atoms in the primitive cell, 30.22 Å³ per atom, 3.16 g/cm³", "Neighbours: Cs1 has 9 S at 3.57 to 4.05 Å [1 more S at 4.85 Å]. Cs2 has 9 S at 3.61 to 4.30 Å [2 more S at 4.66 to 4.78 Å]. Zn has 4 S (1 at 2.33, 2 at 2.34 and 1 at 2.35 Å) [ZnS₄ tetrahedron, angles 105 to 111°]. Ge1, Ge2 and Ge3 have 4 S at 2.16 to 2.28 Å [GeS₄ tetrahedron, angles 96 to 118°]. S1 and S5 have 1 Ge at 2.16 to 2.19 Å, 1 Zn at 2.34 Å (Ge–S–Zn 100 to 108°) and 2 Cs at 3.57 to 3.69 Å. S2 and S7 have 2 Ge at 2.23 to 2.28 Å (84 to 102° apart) and 3 Cs at 3.65 to 4.30 Å. S3 and S6 have 2 Ge at 2.23 to 2.28 Å (84 to 101° apart) and 2 Cs at 3.77 to 3.94 Å. S4 has 1 Ge at 2.16 Å, 1 Zn at 2.35 Å (Ge–S–Zn 101°) and 3 Cs (1 at 3.80, 1 at 3.81 and 1 at 3.83 Å). S8 has 1 Ge at 2.18 Å, 1 Zn at 2.33 Å (Ge–S–Zn 108°) and 1 Cs at 3.64 Å. The shortest Ge–Ge distance is 3.03 Å and Zn–Ge 3.45 Å.", "DFT ends in this structure both from the starting structure and from a learned potential's guess.", "Elemental S couldn't be calculated in AM05, so there is no formation energy.", "Magnetism: no moments survive from a start with parallel spins.", "Band gap (AM05): 2.21 eV, direct, at Γ."]}, "run_times": {"this_calculation": ["The learned potential PET-MAD, first guess at the structure, which DFT may not use (56 atoms): 15 s on 4 vCPUs (Intel Xeon).", "VASP, AM05 single point, 3 runs (56 atoms): from 20 min (16 k-points) to 3.0 h (4 k-points, spin-polarised, light settings) on 32 vCPUs, summing to 5.2 h.", "The learned potential PET-OMat, finite-difference Hessian to precondition DFT's relaxation, 4 runs (56 atoms): 16 to 19 s each on 4 vCPUs, summing to 71 s.", "VASP, AM05 relaxation, 4 runs (56 atoms): from 13 min (3 k-points, 4 steps) to 47 min (4 k-points, 5 steps) on 32 vCPUs, summing to 2.2 h.", "VASP, AM05 single point with band energies (56 atoms, 8 k-points, bands at 38 k-points): 46 min on 32 vCPUs (AMD EPYC).", "Together these used 262 vCPU-hours."]}}